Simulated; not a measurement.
{"formula": "MnNi2Rh", "space_group": "P4/mmm", "property": "orbital make-up of the electronic states", "method": {"name": "r²SCAN, with Löwdin's projections of the states", "program": "our DFT code", "known_error": "In our tests on 61 crystals, our DFT code and VASP agreed within 0.05 eV on a centre and 1 point on a share nine times in ten, but another choice of orbitals often changes a share by 10 to 60% of itself, and typically moves a centre by 0.1 eV, or by 0.3 for an early metal's d and 0.7 for a metal's p."}, "notes": ["Our DFT code projects the states on free atoms' orbitals, made orthogonal by Löwdin's method, and our own script averages over energy, so counts and shares are approximate.", "A shell's centre is the mean energy of the middle 80% of its filled states, over all its element's atoms, and its marks are the means around their 10% and 90% points. Its count includes its share of the bonds, so a formally empty shell has one too.", "Energies are from the Fermi level, and states are counted down to −12 eV. A shell may have gaps between its marks, so its centre is a mean and needn't be a level. Weight in a distant band can pull a mark far out, and the centre too.", "Densities of states are of both spins, and are converged to about 5%, except beside narrow peaks and in dips. Those at the Fermi level are averaged over about 0.1 eV, so beside a steep edge they take in its tail.", "The rest of the states lies in shells that aren't named, such as most elements' outer s, or in no orbital, as between the atoms. Most metals' empty p shells aren't projected on, so their neighbours' counts and shares take in part of that weight.", "The remaining notes are on the crystal's structure and ground state.", "r²SCAN can give a metal moments that are too large, or that the real one lacks, and can choose the wrong order."], "caution": "The crystal's structure or ground state is in some doubt; see the notes after the results.", "structure": {"cell": {"a": 3.629, "c": 3.682}, "sites": [["Mn", "1a", 0, 0, 0], ["Ni", "2e", 0, 0.5, 0.5], ["Rh", "1c", 0.5, 0.5, 0]], "relaxed_in": "r²SCAN", "starting_structure": "a calculated one from the Alexandria database"}, "values": {"filled_shells": {"Mn 3d": {"electrons_per_atom": 5.6, "centre_eV": -2.53, "lower_mark_eV": -4.6, "upper_mark_eV": -0.6}, "Ni 3d": {"electrons_per_atom": 8.8, "centre_eV": -1.91, "lower_mark_eV": -3.9, "upper_mark_eV": -0.6}, "Rh 4d": {"electrons_per_atom": 8.4, "centre_eV": -2.74, "lower_mark_eV": -4.8, "upper_mark_eV": -0.5}}, "states_at_the_fermi_level_per_eV_per_atom": 1.01, "mean_states_per_eV_per_atom_in_ranges_from_the_fermi_level": {"−1.5 to 0 eV": 1.94, "−0.3 to 0 eV": 1.28, "0 to 0.3 eV": 0.72, "0 to 1.5 eV": 0.47}, "shares_at_the_fermi_level_percent": {"Ni 3d": 41, "Rh 4d": 30, "Mn 3d": 16, "the rest": 13}, "states_at_the_fermi_level_per_eV_per_atom_of_its_element": {"Mn 3d": 0.66, "Ni 3d": 0.83, "Rh 4d": 1.2}}, "ground_state": {"method": "r²SCAN", "program": "our DFT code", "energy_above_hull_meV_per_atom": 42, "magnetic_order": "ferromagnetic", "kind_of_order_is_decided_in_this_method": false}, "notes_on_the_results": {"notes": ["Within 1.5 eV of the Fermi level the density of states, per eV and atom and averaged over about 0.1 eV, is highest (2.56) at −0.75 eV. Within 1.5 eV of the Fermi level it is lowest (0.15) at +1.40 eV.", "The remaining notes are on the crystal's structure and ground state.", "The magnetic order is undecided, since the lowest states are too close to rank with confidence."]}, "run_times": {"this_property": ["Our DFT code, r²SCAN single point with density of states (4 atoms, 10×10×10 k-mesh, 18×18×18 k-mesh for the density of states, spin-polarised): 60 s on 4 vCPUs (AMD EPYC)."]}}